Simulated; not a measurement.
{"formula": "Ba6PoO8", "space_group": "Fm-3m", "property": "spin–orbit splittings at the band edges", "method": {"name": "r²SCAN with spin–orbit coupling", "program": "dft", "known_error": "In our tests on 11 semiconductors with no atom heavier than tellurium, r²SCAN's split-off energies were typically 5% under the measured ones (in Carrier and Wei, arXiv:cond-mat/0403409), while its gaps are usually too narrow, and its spin splittings have had only one test against measurement (Sakano et al., arXiv:1205.3005)."}, "notes": ["The bands, and so the gap, were made self-consistent with spin–orbit coupling, with no atom moved.", "The crystal has an inversion, which with time reversal keeps every level twofold, so no band's spins are split.", "The remaining notes are on the crystal's structure and ground state.", "Nearly all the compounds of Po from which the hull is built are copies of like elements' compounds, so a missing competing phase is likelier than usual."], "caution": "The crystal's structure or ground state is in some doubt; see the notes after the results.", "values": {"r²SCAN_gap_without_the_coupling_eV": 2.56, "r²SCAN_gap_with_the_coupling_eV": 2.53, "valence_top_at": "X", "conduction_bottom_at": "Γ", "valence_spin_splitting_meV": 0, "valence_spin_splitting_coefficient_α_eV_Å": 0, "conduction_spin_splitting_meV": 0, "conduction_spin_splitting_coefficient_α_eV_Å": 0}, "structure": {"cell": {"a": 10.892}, "sites": [["Ba", "24d", 0, 0.25, 0.25], ["Po", "4a", 0, 0, 0], ["O", "8c", 0.25, 0.25, 0.25], ["O", "24e", 0.2111, 0, 0]], "relaxed_in": "r²SCAN", "starting_structure": "a guess, made by putting other elements into another crystal's structure, with its cell estimated from like compounds, by learned potentials and a fit to DFT's volumes"}, "ground_state": {"method": "r²SCAN", "program": "dft", "energy_above_hull_meV_per_atom": 7, "magnetic_order": "none"}, "notes_on_the_results": {"notes": ["Without the coupling, the conduction edge at Γ is a threefold level. With it, the second pair of levels there lies 4.0 meV higher than the first, and the third 4.0 meV higher. The closest fit to one threefold level has a split-off energy of 4.0 meV. That doesn't count as a value, since without the coupling another level lies 898 meV higher, and the coupling here may be strong enough to mingle the two.", "Without the coupling, the valence edge isn't a threefold level that lies clear of the other bands, so it gets no split-off energy.", "The remaining notes are on the crystal's structure and ground state.", "Spin–orbit coupling narrows the gap in r²SCAN little, if at all. In our tests on such compounds of Pb, Bi or Po, that gap was typically 20 to 30% narrower than HSE06's, which may itself be too wide."]}, "run_times": {"this_property": ["r²SCAN+SOC single point with band energies (15 atoms, 3×3×3 k-mesh, with a search for the band edges over many further k-points): 2.4 min on 16 vCPUs (Intel Xeon)."]}}